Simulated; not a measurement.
{"series": "A molecule breaks one of a surface atom's bonds (the etchant: HF; the proton's relay: none; the surface: Si(100)-(2×1), with one F on each dimer atom; the site: 1; the bond: to *Si (a back bond); the atom's end groups: F₃; the atom's bonds to the solid: 1; the earlier steps: 2 × F₂)", "what_changes": "the reacting element", "about": "These values are gathered from the members' own records, and the series may have further members that aren't given here. A pair of members is compared in the methods that have both. The methods disagree on it if two put it in opposite orders, each by more than any stated margin, and it's otherwise too close to tell if one is within that margin. Signs are counted likewise. A percentage is null where the mean size is within the margin. Agreement between methods doesn't show that they're right.", "quantities": [{"quantity": "the barrier from the lowest earlier minimum on the surface to the saddle, in eV", "methods_and_checks": ["Plane-wave PAW DFT on slabs in the DFT code, with no zero-point terms. A learned potential proposed the structures, r²SCAN+rVV10 converged them, and any other method is a single point on those. Where 17 saddles from the same search were set against experiments, mostly for small molecules on silicon and metals, r²SCAN+rVV10's energy from the gas was off by 0.38 eV on average (70% of their mean size), and too low in 16. Against seven measured activation energies of eliminations from silanes, halodisilanes and germanes in the gas, r²SCAN+rVV10 with zero-point terms was off by 0.18 eV on average (8%), and missed our mark on the changes between like reactions (0.28 eV off, or about 100% of their mean size). On those molecules ωB97M-V (7%) and CCSD(T) (5%) met our marks. The highest step of one atom's removal didn't predict the measured activation energies of eight whole etches of Si and SiO₂, and missed our mark. Three of those, all by halogens or their atoms, had a stage for which no path to a stable product was found, and the other five were off by 0.8 eV on average (about 80%). RPBE has no dispersion term, so can put a state that dispersion binds, as it does a large adsorbed molecule, far too high. The methods' agreement is therefore also counted without it. A value “on a cluster” is a hybrid's on the slab, corrected to the named method on a cluster that is cut from it, and so isn't independent of that hybrid's."], "members": [{"member": "Ge", "note": "Earlier steps left its group in a pit, and the value includes the relief of any strain there.", "r²SCAN+rVV10": 2.07, "CCSD(T) on a cluster": 2.46, "HSE06-D3(BJ)": 2.23, "rev-vdW-DF2": 2.01, "RPBE": 1.99, "ωB97M-V": 2.38}, {"member": "Si", "note": "Earlier steps left its group in a pit, and the value includes the relief of any strain there.", "r²SCAN+rVV10": 1.52, "CCSD(T) on a cluster": 1.81, "HSE06-D3(BJ)": 1.62, "rev-vdW-DF2": 1.5, "RPBE": 1.61, "ωB97M-V": 1.68}], "agreement": {"margin": 0.03, "all methods but CCSD(T) on a cluster and RPBE": {"on_each_member's_sign": {"agree": 2, "disagree": 0}, "on_each_pair's_order": {"agree": 1, "disagree": 0}}, "all methods": {"on_each_member's_sign": {"agree": 2, "disagree": 0}, "on_each_pair's_order": {"agree": 1, "disagree": 0}}, "HSE06-D3(BJ) against r²SCAN+rVV10": {"on_each_member's_sign": {"agree": 2, "disagree": 0}, "on_each_pair's_order": {"agree": 1, "disagree": 0}, "mean_difference": 0.13, "mean_absolute_difference_as_percent_of_the_mean_size": 7.2, "mean_absolute_difference_in_changes_between_members_as_percent_of_their_mean_size": 10.9}, "rev-vdW-DF2 against r²SCAN+rVV10": {"on_each_member's_sign": {"agree": 2, "disagree": 0}, "on_each_pair's_order": {"agree": 1, "disagree": 0}, "mean_difference": -0.04, "mean_absolute_difference_as_percent_of_the_mean_size": 2.2, "mean_absolute_difference_in_changes_between_members_as_percent_of_their_mean_size": 7.3}, "ωB97M-V against r²SCAN+rVV10": {"on_each_member's_sign": {"agree": 2, "disagree": 0}, "on_each_pair's_order": {"agree": 1, "disagree": 0}, "mean_difference": 0.235, "mean_absolute_difference_as_percent_of_the_mean_size": 13.1, "mean_absolute_difference_in_changes_between_members_as_percent_of_their_mean_size": 27.3}, "CCSD(T) on a cluster against r²SCAN+rVV10": {"on_each_member's_sign": {"agree": 2, "disagree": 0}, "on_each_pair's_order": {"agree": 1, "disagree": 0}, "mean_difference": 0.34, "mean_absolute_difference_as_percent_of_the_mean_size": 18.9, "mean_absolute_difference_in_changes_between_members_as_percent_of_their_mean_size": 18.2}, "RPBE against r²SCAN+rVV10": {"on_each_member's_sign": {"agree": 2, "disagree": 0}, "on_each_pair's_order": {"agree": 1, "disagree": 0}, "mean_difference": 0.005, "mean_absolute_difference_as_percent_of_the_mean_size": 4.7, "mean_absolute_difference_in_changes_between_members_as_percent_of_their_mean_size": 30.9}}}, {"quantity": "the largest rise on the whole way from the reactants to the products, any desorption included, in eV", "methods_and_checks": ["Plane-wave PAW DFT on slabs in the DFT code, with no zero-point terms. A learned potential proposed the structures, r²SCAN+rVV10 converged them, and any other method is a single point on those. Where 17 saddles from the same search were set against experiments, mostly for small molecules on silicon and metals, r²SCAN+rVV10's energy from the gas was off by 0.38 eV on average (70% of their mean size), and too low in 16. Against seven measured activation energies of eliminations from silanes, halodisilanes and germanes in the gas, r²SCAN+rVV10 with zero-point terms was off by 0.18 eV on average (8%), and missed our mark on the changes between like reactions (0.28 eV off, or about 100% of their mean size). On those molecules ωB97M-V (7%) and CCSD(T) (5%) met our marks. The highest step of one atom's removal didn't predict the measured activation energies of eight whole etches of Si and SiO₂, and missed our mark. Three of those, all by halogens or their atoms, had a stage for which no path to a stable product was found, and the other five were off by 0.8 eV on average (about 80%). RPBE has no dispersion term, so can put a state that dispersion binds, as it does a large adsorbed molecule, far too high. The methods' agreement is therefore also counted without it. A value “on a cluster” is a hybrid's on the slab, corrected to the named method on a cluster that is cut from it, and so isn't independent of that hybrid's."], "members": [{"member": "Ge", "note": "Earlier steps left its group in a pit, and the value includes the relief of any strain there.", "r²SCAN+rVV10": 2.07, "CCSD(T) on a cluster": 2.46, "HSE06-D3(BJ)": 2.23, "rev-vdW-DF2": 2.01, "RPBE": 2.04, "ωB97M-V": 2.38}, {"member": "Si", "note": "Earlier steps left its group in a pit, and the value includes the relief of any strain there.", "r²SCAN+rVV10": 1.52, "CCSD(T) on a cluster": 1.81, "HSE06-D3(BJ)": 1.62, "rev-vdW-DF2": 1.5, "RPBE": 1.75, "ωB97M-V": 1.68}], "agreement": {"margin": 0.03, "all methods but CCSD(T) on a cluster and RPBE": {"on_each_member's_sign": {"agree": 2, "disagree": 0}, "on_each_pair's_order": {"agree": 1, "disagree": 0}}, "all methods": {"on_each_member's_sign": {"agree": 2, "disagree": 0}, "on_each_pair's_order": {"agree": 1, "disagree": 0}}, "HSE06-D3(BJ) against r²SCAN+rVV10": {"on_each_member's_sign": {"agree": 2, "disagree": 0}, "on_each_pair's_order": {"agree": 1, "disagree": 0}, "mean_difference": 0.13, "mean_absolute_difference_as_percent_of_the_mean_size": 7.2, "mean_absolute_difference_in_changes_between_members_as_percent_of_their_mean_size": 10.9}, "rev-vdW-DF2 against r²SCAN+rVV10": {"on_each_member's_sign": {"agree": 2, "disagree": 0}, "on_each_pair's_order": {"agree": 1, "disagree": 0}, "mean_difference": -0.04, "mean_absolute_difference_as_percent_of_the_mean_size": 2.2, "mean_absolute_difference_in_changes_between_members_as_percent_of_their_mean_size": 7.3}, "ωB97M-V against r²SCAN+rVV10": {"on_each_member's_sign": {"agree": 2, "disagree": 0}, "on_each_pair's_order": {"agree": 1, "disagree": 0}, "mean_difference": 0.235, "mean_absolute_difference_as_percent_of_the_mean_size": 13.1, "mean_absolute_difference_in_changes_between_members_as_percent_of_their_mean_size": 27.3}, "CCSD(T) on a cluster against r²SCAN+rVV10": {"on_each_member's_sign": {"agree": 2, "disagree": 0}, "on_each_pair's_order": {"agree": 1, "disagree": 0}, "mean_difference": 0.34, "mean_absolute_difference_as_percent_of_the_mean_size": 18.9, "mean_absolute_difference_in_changes_between_members_as_percent_of_their_mean_size": 18.2}, "RPBE against r²SCAN+rVV10": {"on_each_member's_sign": {"agree": 2, "disagree": 0}, "on_each_pair's_order": {"agree": 1, "disagree": 0}, "mean_difference": 0.1, "mean_absolute_difference_as_percent_of_the_mean_size": 7.2, "mean_absolute_difference_in_changes_between_members_as_percent_of_their_mean_size": 47.3}}}, {"quantity": "the saddle's energy from the gas, in eV", "methods_and_checks": ["Plane-wave PAW DFT on slabs in the DFT code, with no zero-point terms. A learned potential proposed the structures, r²SCAN+rVV10 converged them, and any other method is a single point on those. Where 17 saddles from the same search were set against experiments, mostly for small molecules on silicon and metals, r²SCAN+rVV10's energy from the gas was off by 0.38 eV on average (70% of their mean size), and too low in 16. Against seven measured activation energies of eliminations from silanes, halodisilanes and germanes in the gas, r²SCAN+rVV10 with zero-point terms was off by 0.18 eV on average (8%), and missed our mark on the changes between like reactions (0.28 eV off, or about 100% of their mean size). On those molecules ωB97M-V (7%) and CCSD(T) (5%) met our marks. The highest step of one atom's removal didn't predict the measured activation energies of eight whole etches of Si and SiO₂, and missed our mark. Three of those, all by halogens or their atoms, had a stage for which no path to a stable product was found, and the other five were off by 0.8 eV on average (about 80%). RPBE has no dispersion term, so can put a state that dispersion binds, as it does a large adsorbed molecule, far too high. The methods' agreement is therefore also counted without it. A value “on a cluster” is a hybrid's on the slab, corrected to the named method on a cluster that is cut from it, and so isn't independent of that hybrid's."], "members": [{"member": "Ge", "note": "Earlier steps left its group in a pit, and the value includes the relief of any strain there.", "r²SCAN+rVV10": 1.64, "CCSD(T) on a cluster": 2.12, "HSE06-D3(BJ)": 1.94, "rev-vdW-DF2": 1.69, "RPBE": 2.04, "ωB97M-V": 2.0}, {"member": "Si", "note": "Earlier steps left its group in a pit, and the value includes the relief of any strain there.", "r²SCAN+rVV10": 1.21, "CCSD(T) on a cluster": 1.57, "HSE06-D3(BJ)": 1.43, "rev-vdW-DF2": 1.3, "RPBE": 1.75, "ωB97M-V": 1.41}], "agreement": {"margin": 0.03, "all methods but CCSD(T) on a cluster and RPBE": {"on_each_member's_sign": {"agree": 2, "disagree": 0}, "on_each_pair's_order": {"agree": 1, "disagree": 0}}, "all methods": {"on_each_member's_sign": {"agree": 2, "disagree": 0}, "on_each_pair's_order": {"agree": 1, "disagree": 0}}, "HSE06-D3(BJ) against r²SCAN+rVV10": {"on_each_member's_sign": {"agree": 2, "disagree": 0}, "on_each_pair's_order": {"agree": 1, "disagree": 0}, "mean_difference": 0.26, "mean_absolute_difference_as_percent_of_the_mean_size": 18.2, "mean_absolute_difference_in_changes_between_members_as_percent_of_their_mean_size": 18.6}, "rev-vdW-DF2 against r²SCAN+rVV10": {"on_each_member's_sign": {"agree": 2, "disagree": 0}, "on_each_pair's_order": {"agree": 1, "disagree": 0}, "mean_difference": 0.07, "mean_absolute_difference_as_percent_of_the_mean_size": 4.9, "mean_absolute_difference_in_changes_between_members_as_percent_of_their_mean_size": 9.3}, "ωB97M-V against r²SCAN+rVV10": {"on_each_member's_sign": {"agree": 2, "disagree": 0}, "on_each_pair's_order": {"agree": 1, "disagree": 0}, "mean_difference": 0.28, "mean_absolute_difference_as_percent_of_the_mean_size": 19.6, "mean_absolute_difference_in_changes_between_members_as_percent_of_their_mean_size": 37.2}, "CCSD(T) on a cluster against r²SCAN+rVV10": {"on_each_member's_sign": {"agree": 2, "disagree": 0}, "on_each_pair's_order": {"agree": 1, "disagree": 0}, "mean_difference": 0.42, "mean_absolute_difference_as_percent_of_the_mean_size": 29.5, "mean_absolute_difference_in_changes_between_members_as_percent_of_their_mean_size": 27.9}, "RPBE against r²SCAN+rVV10": {"on_each_member's_sign": {"agree": 2, "disagree": 0}, "on_each_pair's_order": {"agree": 1, "disagree": 0}, "mean_difference": 0.47, "mean_absolute_difference_as_percent_of_the_mean_size": 33.0, "mean_absolute_difference_in_changes_between_members_as_percent_of_their_mean_size": 32.6}}}, {"quantity": "the adsorption energy, in eV", "methods_and_checks": ["Plane-wave PAW DFT on slabs in the DFT code, with no zero-point terms. A learned potential proposed the structures, r²SCAN+rVV10 converged them, and any other method is a single point on those. Where 17 saddles from the same search were set against experiments, mostly for small molecules on silicon and metals, r²SCAN+rVV10's energy from the gas was off by 0.38 eV on average (70% of their mean size), and too low in 16. Against seven measured activation energies of eliminations from silanes, halodisilanes and germanes in the gas, r²SCAN+rVV10 with zero-point terms was off by 0.18 eV on average (8%), and missed our mark on the changes between like reactions (0.28 eV off, or about 100% of their mean size). On those molecules ωB97M-V (7%) and CCSD(T) (5%) met our marks. The highest step of one atom's removal didn't predict the measured activation energies of eight whole etches of Si and SiO₂, and missed our mark. Three of those, all by halogens or their atoms, had a stage for which no path to a stable product was found, and the other five were off by 0.8 eV on average (about 80%). RPBE has no dispersion term, so can put a state that dispersion binds, as it does a large adsorbed molecule, far too high. The methods' agreement is therefore also counted without it. A value “on a cluster” is a hybrid's on the slab, corrected to the named method on a cluster that is cut from it, and so isn't independent of that hybrid's."], "members": [{"member": "Ge", "note": "Earlier steps left its group in a pit, and the value includes the relief of any strain there.", "r²SCAN+rVV10": -0.43, "CCSD(T) on a cluster": -0.34, "HSE06-D3(BJ)": -0.29, "rev-vdW-DF2": -0.32, "RPBE": 0.05, "ωB97M-V": -0.37}, {"member": "Si", "note": "Earlier steps left its group in a pit, and the value includes the relief of any strain there.", "r²SCAN+rVV10": -0.31, "CCSD(T) on a cluster": -0.25, "HSE06-D3(BJ)": -0.19, "rev-vdW-DF2": -0.2, "RPBE": 0.14, "ωB97M-V": -0.27}], "agreement": {"margin": 0.03, "all methods but CCSD(T) on a cluster and RPBE": {"on_each_member's_sign": {"agree": 2, "disagree": 0}, "on_each_pair's_order": {"agree": 1, "disagree": 0}}, "all methods": {"on_each_member's_sign": {"agree": 0, "disagree": 2}, "on_each_pair's_order": {"agree": 1, "disagree": 0}}, "HSE06-D3(BJ) against r²SCAN+rVV10": {"on_each_member's_sign": {"agree": 2, "disagree": 0}, "on_each_pair's_order": {"agree": 1, "disagree": 0}, "mean_difference": 0.13, "mean_absolute_difference_as_percent_of_the_mean_size": 35.1, "mean_absolute_difference_in_changes_between_members_as_percent_of_their_mean_size": 16.7}, "rev-vdW-DF2 against r²SCAN+rVV10": {"on_each_member's_sign": {"agree": 2, "disagree": 0}, "on_each_pair's_order": {"agree": 1, "disagree": 0}, "mean_difference": 0.11, "mean_absolute_difference_as_percent_of_the_mean_size": 29.7, "mean_absolute_difference_in_changes_between_members_as_percent_of_their_mean_size": 0.0}, "ωB97M-V against r²SCAN+rVV10": {"on_each_member's_sign": {"agree": 2, "disagree": 0}, "on_each_pair's_order": {"agree": 1, "disagree": 0}, "mean_difference": 0.05, "mean_absolute_difference_as_percent_of_the_mean_size": 13.5, "mean_absolute_difference_in_changes_between_members_as_percent_of_their_mean_size": 16.7}, "CCSD(T) on a cluster against r²SCAN+rVV10": {"on_each_member's_sign": {"agree": 2, "disagree": 0}, "on_each_pair's_order": {"agree": 1, "disagree": 0}, "mean_difference": 0.075, "mean_absolute_difference_as_percent_of_the_mean_size": 20.3, "mean_absolute_difference_in_changes_between_members_as_percent_of_their_mean_size": 25.0}, "RPBE against r²SCAN+rVV10": {"on_each_member's_sign": {"agree": 0, "disagree": 2}, "on_each_pair's_order": {"agree": 1, "disagree": 0}, "mean_difference": 0.465, "mean_absolute_difference_as_percent_of_the_mean_size": 125.7, "mean_absolute_difference_in_changes_between_members_as_percent_of_their_mean_size": 25.0}}}, {"quantity": "the reaction energy, in eV", "methods_and_checks": ["Plane-wave PAW DFT on slabs in the DFT code, with no zero-point terms. A learned potential proposed the structures, r²SCAN+rVV10 converged them, and any other method is a single point on those. Where 17 saddles from the same search were set against experiments, mostly for small molecules on silicon and metals, r²SCAN+rVV10's energy from the gas was off by 0.38 eV on average (70% of their mean size), and too low in 16. Against seven measured activation energies of eliminations from silanes, halodisilanes and germanes in the gas, r²SCAN+rVV10 with zero-point terms was off by 0.18 eV on average (8%), and missed our mark on the changes between like reactions (0.28 eV off, or about 100% of their mean size). On those molecules ωB97M-V (7%) and CCSD(T) (5%) met our marks. The highest step of one atom's removal didn't predict the measured activation energies of eight whole etches of Si and SiO₂, and missed our mark. Three of those, all by halogens or their atoms, had a stage for which no path to a stable product was found, and the other five were off by 0.8 eV on average (about 80%). RPBE has no dispersion term, so can put a state that dispersion binds, as it does a large adsorbed molecule, far too high. The methods' agreement is therefore also counted without it. A value “on a cluster” is a hybrid's on the slab, corrected to the named method on a cluster that is cut from it, and so isn't independent of that hybrid's."], "members": [{"member": "Ge", "note": "Earlier steps left its group in a pit, and the value includes the relief of any strain there.", "r²SCAN+rVV10": 0.11, "CCSD(T) on a cluster": 0.05, "HSE06-D3(BJ)": 0.09, "rev-vdW-DF2": 0.09, "RPBE": -0.73, "ωB97M-V": 0.14}, {"member": "Si", "note": "Earlier steps left its group in a pit, and the value includes the relief of any strain there.", "r²SCAN+rVV10": -1.5, "CCSD(T) on a cluster": -1.6, "HSE06-D3(BJ)": -1.43, "rev-vdW-DF2": -1.47, "RPBE": -2.12, "ωB97M-V": -1.48}], "agreement": {"margin": 0.03, "all methods but CCSD(T) on a cluster and RPBE": {"on_each_member's_sign": {"agree": 2, "disagree": 0}, "on_each_pair's_order": {"agree": 1, "disagree": 0}}, "all methods": {"on_each_member's_sign": {"agree": 1, "disagree": 1}, "on_each_pair's_order": {"agree": 1, "disagree": 0}}, "HSE06-D3(BJ) against r²SCAN+rVV10": {"on_each_member's_sign": {"agree": 2, "disagree": 0}, "on_each_pair's_order": {"agree": 1, "disagree": 0}, "mean_difference": 0.025, "mean_absolute_difference_as_percent_of_the_mean_size": 5.6, "mean_absolute_difference_in_changes_between_members_as_percent_of_their_mean_size": 5.6}, "rev-vdW-DF2 against r²SCAN+rVV10": {"on_each_member's_sign": {"agree": 2, "disagree": 0}, "on_each_pair's_order": {"agree": 1, "disagree": 0}, "mean_difference": 0.005, "mean_absolute_difference_as_percent_of_the_mean_size": 3.1, "mean_absolute_difference_in_changes_between_members_as_percent_of_their_mean_size": 3.1}, "ωB97M-V against r²SCAN+rVV10": {"on_each_member's_sign": {"agree": 2, "disagree": 0}, "on_each_pair's_order": {"agree": 1, "disagree": 0}, "mean_difference": 0.025, "mean_absolute_difference_as_percent_of_the_mean_size": 3.1, "mean_absolute_difference_in_changes_between_members_as_percent_of_their_mean_size": 0.6}, "CCSD(T) on a cluster against r²SCAN+rVV10": {"on_each_member's_sign": {"agree": 2, "disagree": 0}, "on_each_pair's_order": {"agree": 1, "disagree": 0}, "mean_difference": -0.08, "mean_absolute_difference_as_percent_of_the_mean_size": 9.9, "mean_absolute_difference_in_changes_between_members_as_percent_of_their_mean_size": 2.5}, "RPBE against r²SCAN+rVV10": {"on_each_member's_sign": {"agree": 1, "disagree": 1}, "on_each_pair's_order": {"agree": 1, "disagree": 0}, "mean_difference": -0.73, "mean_absolute_difference_as_percent_of_the_mean_size": 90.7, "mean_absolute_difference_in_changes_between_members_as_percent_of_their_mean_size": 13.7}}}]}